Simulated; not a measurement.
{"step": "Ti(NH)F4* → Ti(HF)NF3*", "face": "TiN(100)", "about": "Part of a network of reactions for the thermal atomic layer deposition of TiN on itself. The slab was cut from the crystal at rev-vdW-DF2's lattice (a = 4.230 Å), and is 6.4 Å thick, with its lowest 50% of atoms held and N and Ti outermost. In rev-vdW-DF2 it had the lowest surface energy of 6 endings with the film's own formula, of 6 low-index faces that aren't polar, each in its smallest cell. In rev-vdW-DF2's tests of this slab with Cl, CO and an adatom, a finer k-mesh than the energies' moved an energy of adsorption by up to 0.03 eV (1.4%), a wider cell (where the site was the same) by 0.010 eV (0.5%), and more held layers by 0.12 eV (6.2%), where the percentages are of those energies' mean size. Its low work function can bring the program's warning of density in the vacuum, but 7.5 Å more vacuum moved the energies of NH₃, NH₂ and Br by under 0.001 eV (0.1% of their binding). Vibrations are taken on a rigid slab, so by the reduced mass the stretch of a bond to one of its N, other than H's, can be a quarter or more too low.", "method": "Plane-wave PAW DFT in our DFT code. rev-vdW-DF2 made the structures and vibrations, from starts that learned potentials proposed, and r²SCAN+rVV10, optB88-vdW and RPBE are single points on those structures. optB88-vdW is close kin to rev-vdW-DF2, so their agreement shows little, and RPBE has no dispersion, so it binds large fragments too weakly. A star marks what is adsorbed. Each fragment is alone in its cell on a clean face, where a film that grows is crowded and rough. Energies are electronic, with no zero-point energy unless they say so. The slab is Ti48N48, with its lowest 48 atoms held, in a cell of 1.07 nm² by 25 Å, with a dipole correction. Its k-mesh is 2×2 shifted for structures and 3×3 for energies, which are extrapolated from a Gaussian smearing of 0.2 eV. Each energy had a search for lower electronic states. rev-vdW-DF2's also tested for a magnet, and the other methods have spin only where it found one. Wavenumbers are with the slab held still, so by the reduced mass the stretch of a bond to one of its atoms is too low, by up to about half where that atom is much the lighter. Reactants and products are each at their lowest found, and apart, from runs that aren't among those timed here. Atoms count as bonded within 1.22 times the sum of their covalent radii plus 0.1 Å, and hollows of different stacking aren't told apart.", "search": "The learned potential PET-MAD began 18 scans and 40 guesses with the bonds half made, and refined the lowest, which it also tried at 24 other places. Another learned potential climbed from 32 copies of the lowest tops. DFT tried 1 of the lowest paths, and a lower one may exist. Moves between sites and conformers are taken to be faster than the step. One calculator jumped between all these structures, which is the likely cause of any warning on its trajectory's energy.", "known_errors": ["Against 15 barriers of small molecules on Ru, Rh, Ir and NiAl, derived from measurements (three are those of functionals that match molecular beams, one of them RPBE), the mean absolute error was 0.41 eV (46% of the mean size) in rev-vdW-DF2, 0.50 (55%) in r²SCAN+rVV10, 0.35 (39%) in optB88-vdW and 0.16 (18%) in RPBE. On average rev-vdW-DF2 put the 7 from the gas 0.56 eV (77%) too low, the 5 splittings on the surface 0.29 eV (31%) too low and the 3 recombinations 0.28 eV (22%) too high. In rev-vdW-DF2, 29 differences between them of over 0.2 eV (0.87 on average) were 58% off, and 86% had the right sign. So rev-vdW-DF2 missed our pass mark (0.2 eV and 25%, with differences under 50% off and 85% right in sign). RPBE met it. Trends between faces are barely tested. No measured case had a halogen, a precursor or a large ligand, or was on Mo or a silicide.", "In all 26 whole reactions that were checked against tabulated enthalpies (of metal halides, carbonyls and RuO₄), all four methods put the way from the gaseous precursor to the film too far uphill, by a mean 1.6 to 1.9 eV a molecule (47% to 57% of the mean size). Their spread doesn't show this error, and how it's shared among the steps is unknown.", "A random 162 steps were searched again on PET-MAD alone, about three times as hard and from another seed. In rev-vdW-DF2 its top was over 0.1 eV lower (about 14% of a typical barrier) in 24, and that much higher in 11. Only 10 of the lower ones were converged saddles that lead to the products, and those were at most 0.5 eV lower.", "As a test of the program alone, VASP made r²SCAN+rVV10 single points on the same structures for 1099 steps of smaller fragments without spin. Its barriers differed from our DFT code's by a mean 0.004 eV (0.6% of their mean size), and by at most 0.03."], "outcome": "The top is a saddle that was converged on DFT's forces, with a negative curvature along its mode. DFT relaxations from its two sides gave the structures before and after it. Those could stop at 0.05 eV/Å, so either may be a shelf and no true minimum.", "top_above_the_reactants_eV": {"rev-vdW-DF2": 1.85, "r²SCAN+rVV10": 1.95, "optB88-vdW": 1.88, "RPBE": 1.81, "range": "0.14 eV, 7% of their mean size (0.10 eV without RPBE)"}, "reaction_energy_eV": {"rev-vdW-DF2": 1.6, "r²SCAN+rVV10": 1.71, "optB88-vdW": 1.65, "RPBE": 1.61, "range": "0.11 eV, 7% of their mean size (0.11 eV without RPBE)", "signs": "agree"}, "rates": {"about": "By transition-state theory, at kT/h over the highest in free energy of the top and the two sides, with no tunnelling, diffusion or count of equivalent paths. Where two fragments meet, a constant is per site, and is to be multiplied by both coverages. The adsorbate's atoms vibrate harmonically on a rigid slab, with imaginary modes and those under 50 cm⁻¹ raised to that, which understates the entropy of what is loosely bound.", "°C": [200, 300, 400], "forward": {"rev-vdW-DF2_zero_point_change_to_the_top_eV": -0.01, "rev-vdW-DF2_prefactor_over_the_top_at_300_°C_per_s": "1.0e+13", "log10_rate_constant_per_s": {"rev-vdW-DF2": [-6.6, -3.2, -0.7], "r²SCAN+rVV10": [-7.7, -4.1, -1.5], "optB88-vdW": [-7.0, -3.4, -1.0], "RPBE": [-6.2, -2.8, -0.4], "range": [1.5, 1.3, 1.1], "range_without_RPBE": [1.1, 0.9, 0.8]}}, "backward": {"rev-vdW-DF2_zero_point_change_to_the_top_eV": -0.02, "rev-vdW-DF2_prefactor_over_the_top_at_300_°C_per_s": "1.6e+13", "log10_rate_constant_per_s": {"rev-vdW-DF2": [10.7, 11.2, 11.6], "r²SCAN+rVV10": [10.7, 11.2, 11.6], "optB88-vdW": [10.8, 11.3, 11.6], "RPBE": [11.2, 11.6, 11.9], "range": [0.5, 0.4, 0.3], "range_without_RPBE": [0.1, 0.1, 0.0]}}}, "in_rev-vdW-DF2": {"apart": {"Ti(NH)F4*": "Ti to 1 N and 4 Ti; F to 1 Ti (×3); N to 1 Ti", "Ti(HF)NF3*": "Ti to 1 N and 4 Ti; F to 1 Ti (×3); N to 1 Ti"}, "along_the_path": {"before": {"eV_against_the_top_on_the_structures_mesh": -1.87, "parting_N6–H7_Å": 1.02, "forming_F5–H7_Å": 3.0, "bonded": "Ti to 1 N and 4 Ti; F to 1 Ti (×3); N to 1 Ti"}, "top": {"eV_against_the_top_on_the_structures_mesh": 0.0, "parting_N6–H7_Å": 2.94, "forming_F5–H7_Å": 0.94, "bonded": "Ti to 1 N and 4 Ti; F to 1 Ti (×3); N to 1 Ti"}, "after": {"eV_against_the_top_on_the_structures_mesh": -0.07, "parting_N6–H7_Å": 3.19, "forming_F5–H7_Å": 0.96, "bonded": "Ti to 1 N and 4 Ti; F to 1 Ti (×3); N to 1 Ti"}}, "at_the_top": {"bonds_to_the_slab_Å": {"Ti1–N(s)": [1.99], "Ti1–Ti(s)": [2.77, 3.0, 3.03, 3.1], "F2–Ti(s)": [1.99], "F3–Ti(s)": [2.08], "F4–Ti(s)": [2.08], "N6–Ti(s)": [1.83]}, "own_bonds_Å": {"Ti1–F2": 2.13, "Ti1–F3": 2.01, "Ti1–F4": 1.97, "Ti1–F5": 2.28, "Ti1–N6": 1.77, "F5–H7": 0.94}, "bader_charge_e": -1.36, "bader_charges_e": {"Ti1": 2.02, "F2": -0.75, "F3": -0.75, "F4": -0.73, "F5": -0.7, "N6": -1.17, "H7": 0.72}, "work_function_eV": {"clean": 3.17, "with_it": 3.75}, "d_band_centre_of_the_bonded_atoms_when_clean_eV": 0.79, "largest_move_of_a_slab_atom_Å": 0.37, "wavenumbers_cm-1": "199i 68 108 146 159 169 189 215 246 275 292 310 318 331 376 417 456 561 646 775 3796", "structure_Å": "Ti1 0.00 0.00 2.02; F2 -0.39 2.09 1.97; F3 1.92 0.59 2.03; F4 -1.97 -0.17 2.03; F5 0.36 0.28 4.25; N6 0.38 -1.73 2.02; H7 1.23 -0.10 4.31; Ti(s) -0.43 2.30 -0.01; Ti(s) 2.16 0.56 -0.03; Ti(s) -2.16 -0.31 -0.04; Ti(s) 0.43 -2.05 0.21; N(s) 0.00 0.11 0.03"}}, "run_times": ["a search for a fragment's poses with the learned potential PET-MAD (103 atoms): 546 s on 16 vCPUs (AMD EPYC).", "a search for a step's saddles with the learned potential PET-MAD (103 atoms): 2,542 s on 16 vCPUs (Intel Xeon).", "rev-vdW-DF2 search for a saddle and its ends in our DFT code, with the learned potential PET-MAD choosing the steps (103 atoms): 684 s on 16 vCPUs (Intel Xeon).", "rev-vdW-DF2 relaxation of a slab in our DFT code (96 atoms): 72 s on 16 vCPUs (Intel Xeon).", "rev-vdW-DF2 single point on a slab in our DFT code, with a search for lower electronic states, 3 runs (96 to 103 atoms): 53 to 501 s each on 16 vCPUs (AMD EPYC, Intel Xeon).", "r²SCAN+rVV10 single point on a slab in our DFT code, with a search for lower electronic states, 2 runs (96 to 103 atoms): 141 to 184 s each on 16 vCPUs (AMD EPYC).", "optB88-vdW single point on a slab in our DFT code, with a search for lower electronic states, 2 runs (96 to 103 atoms): 53 to 73 s each on 16 vCPUs (AMD EPYC, Intel Xeon).", "RPBE single point on a slab in our DFT code, with a search for lower electronic states, 2 runs (96 to 103 atoms): 120 to 125 s each on 16 vCPUs (Intel Xeon).", "searches for saddles and their ends with a learned potential, and not DFT (103 atoms): 39 s on one shared H100.", "rev-vdW-DF2 force constants of an adsorbate by finite differences in our DFT code, 2 runs (103 atoms): 362 to 824 s each on 16 vCPUs (AMD EPYC, Intel Xeon)."]}